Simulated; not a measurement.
{"formula": "BaLuAgTeS2", "space_group": "P2_1/m", "property": "orbital make-up of the electronic states", "method": {"name": "r²SCAN+rVV10, with Löwdin's projections of the states", "program": "our DFT code", "known_error": "In our tests on 61 crystals, our DFT code and VASP agreed within 0.05 eV on a centre and 1 point on a share nine times in ten, but another choice of orbitals often changes a share by 10 to 60% of itself, and typically moves a centre by 0.1 eV, or by 0.3 for an early metal's d and 0.7 for a metal's p."}, "notes": ["Our DFT code projects the states on free atoms' orbitals, made orthogonal by Löwdin's method, and our own script averages over energy, so counts and shares are approximate.", "A shell's centre is the mean energy of the middle 80% of its filled states, over all its element's atoms, and its marks are the means around their 10% and 90% points. Its count includes its share of the bonds, so a formally empty shell has one too.", "Energies are from the valence-band top, and states are counted down to −12 eV, or −17 for Ba 5p, Lu 5d, Te 5s, Te 5p and S 3p. A shell may have gaps between its marks, so its centre is a mean and needn't be a level. Weight in a distant band can pull a mark far out, and the centre too.", "The shares of the highest filled and the lowest empty state are means over any states that are degenerate with them. Those within 0.3 eV can differ, since a flatter band nearby can outweigh that state.", "The rest of the states lies in shells that aren't named, such as most elements' outer s, or in no orbital, as between the atoms. Most metals' empty p shells aren't projected on, so their neighbours' counts and shares take in part of that weight.", "The empty d shell of Ba is projected on for the shares, and not for the counts.", "The d shells of Ba and Lu are wide enough to take in part of the neighbours' states, so their weight in the filled states can be too high.", "r²SCAN puts Lu's filled 4f levels too high, so their centre is too shallow.", "These states are calculated without spin–orbit coupling, which would split Ba 5p, Lu 4f and Te 5p.", "The remaining notes are on the crystal's structure and ground state.", "r²SCAN+rVV10 puts Cu's and Ag's filled d levels too high, so such a compound's gap is typically 0.6 to 1.1 eV too narrow, and can close."], "values": {"filled_shells": {"Ag 4d": {"electrons_per_atom": 9.8, "centre_eV": -4.91, "lower_mark_eV": -5.8, "upper_mark_eV": -3.1}, "Ba 5p": {"electrons_per_atom": 6.0, "centre_eV": -13.86, "lower_mark_eV": -14.6, "upper_mark_eV": -12.8}, "Lu 5d": {"electrons_per_atom": 1.9, "centre_eV": null, "lower_mark_eV": null, "upper_mark_eV": -2.4}, "Lu 4f": {"electrons_per_atom": 14.0, "centre_eV": -5.64, "lower_mark_eV": -5.7, "upper_mark_eV": -5.6}, "Te 5s": {"electrons_per_atom": 1.8, "centre_eV": -11.39, "lower_mark_eV": -11.8, "upper_mark_eV": -8.5}, "Te 5p": {"electrons_per_atom": 4.9, "centre_eV": -2.77, "lower_mark_eV": -5.3, "upper_mark_eV": -1.1}, "S 3p": {"electrons_per_atom": 5.0, "centre_eV": -3.75, "lower_mark_eV": -5.3, "upper_mark_eV": -2.4}}, "shares_within_0.3_eV_of_the_valence_band_top_percent": {"Te 5p": 76, "Ag 4d": 11, "Lu 5d": 5, "Ba 5d": 4, "S 3p": 2, "the rest": 2}, "shares_within_0.3_eV_of_the_conduction_band_bottom_percent": {"Lu 5d": 44, "Ba 5d": 39, "Te 5p": 4, "S 3p": 3, "Ag 4d": 1, "Te 5s": 1, "the rest": 8}, "shares_of_the_highest_filled_state_percent": {"Te 5p": 78, "Ag 4d": 11, "Ba 5d": 4, "S 3p": 3, "Lu 5d": 3, "the rest": 1}, "shares_of_the_lowest_empty_state_percent": {"Lu 5d": 45, "Ba 5d": 41, "Te 5p": 4, "S 3p": 1, "Ag 4d": 1, "the rest": 8}}, "structure": {"cell": {"a": 8.152, "b": 4.127, "c": 9.617, "beta": 105.89}, "sites": [["Ag", "2e", 0.0828, 0.25, 0.0937], ["Ba", "2e", 0.2044, 0.25, 0.7288], ["Lu", "2e", 0.6727, 0.25, 0.6461], ["Te", "2e", 0.7104, 0.25, 0.9676], ["S", "2e", 0.1119, 0.25, 0.3679], ["S", "2e", 0.5517, 0.25, 0.3631]], "relaxed_in": "r²SCAN+rVV10", "starting_structure": "a calculated one from the Open Quantum Materials Database"}, "ground_state": {"method": "r²SCAN+rVV10", "program": "our DFT code", "energy_above_hull_meV_per_atom": 33, "magnetic_order": "none"}, "notes_on_the_results": {"notes": ["Part of Lu 5d lies far down, among the s bands, which pull its lower mark down to −13.3 eV, and can pull its centre too, which comes out at −5.13 eV, so neither is given as a value.", "The highest energy at which Ba 5p holds most of the states is −13.54 eV, with no empty range between that and the next filled states."]}, "run_times": {"this_property": ["Our DFT code, r²SCAN+rVV10 single point with density of states, 2 runs (12 atoms, 112 k-points, 588-point k-mesh for the density of states): 64 s each on 16 vCPUs (Intel Xeon).", "Of these, the runs added for the analysis of the shells (methods run: r²SCAN+rVV10) used 17 vCPU-minutes.", "Of these, the runs added for the analysis of the band edges (methods run: r²SCAN+rVV10) used 17 vCPU-minutes.", "A calculation may also rest on runs that weren't added for it."]}}